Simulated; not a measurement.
{"formula": "ScNi5Al7", "space_group": "Imm2", "property": "relaxed structure and formation energy", "method": {"name": "r²SCAN", "program": "dft", "known_error": "On alloys and other crystals with few anions or none in our tests, it missed measured formation enthalpies by 0.05 eV per atom and volumes by 1.5% on average. Its competing phases and elements may have used any of our builds. Put on one zero, their energies agreed within 0.13 meV per atom in nine of ten, but about one magnetic run in fifty ended in another state."}, "notes": ["A learned potential took the relaxation's first steps, and DFT finished it. No distortion of lower symmetry was looked for, except any that an order of spins or orbitals brings, so the crystal may be unstable against one.", "The hull is built from a list of measured and predicted phases of these elements, in the same method. Most of those were relaxed by a learned potential and then loosely by DFT, which in a few left the potential's cell as it was.", "In our tests the cohesive energies of 22 transition metals missed by 0.4 eV per atom on average, and a compound carries its elements' errors in proportion.", "The states at the Fermi level are averaged over about 0.1 eV.", "A label such as Ni1 counts that element's sites, in the structure's order.", "The formation energy is relative to hcp Sc (ferromagnetic in r²SCAN, unlike the real metal; the moments lower that metal by about 40 meV per Sc atom), ferromagnetic fcc Ni and fcc Al.", "Our list of phases has no other structure of this formula, so none was compared."], "values": {"formation_energy_eV_per_atom": -0.608, "energy_above_hull_meV_per_atom": 60, "cohesive_energy_eV_per_atom": 4.64, "band_gap_eV": 0.0, "states_at_fermi_level_per_eV_per_atom": 0.35, "unenhanced_sommerfeld_coefficient_mJ_per_K2_per_mol_of_atoms": 0.83, "density_g_per_cm3": 5.04, "volume_Å3_per_atom": 13.37, "magnetic_order": "none", "dimensions_of_bonding": 3, "is_polar": true, "nearest_neighbours_Å": {"Ni–Al": 2.39, "Sc–Al": 2.78}, "neighbours": {"Sc": "10 Al at 2.78 to 3.09 Å and 10 Ni (2 at 3.10, 4 at 3.16 and 4 at 3.28 Å)", "Ni1": "6 Al (2 at 2.49, 2 at 2.53 and 2 at 2.61 Å), 4 Ni at 2.53 Å and 2 Sc at 3.10 Å [distorted icosahedron]", "Ni2": "7 Al at 2.39 to 2.63 Å, 3 Ni (1 at 2.44, 1 at 2.47 and 1 at 2.53 Å) and 2 Sc at 3.16 and 3.28 Å [icosahedron]", "Al1": "4 Ni at 2.52 Å, 9 Al (5 at 2.65 to 2.79 and 4 at 3.13 Å) and 1 Sc at 2.89 Å", "Al2": "6 Ni at 2.61 Å, 7 Al (1 at 2.67, 2 at 2.93 and 4 at 3.07 Å) and 1 Sc at 2.78 Å", "Al3": "4 Ni at 2.39 Å, 6 Al (2 at 2.62, 2 at 2.65 and 2 at 2.76 Å) and 2 Sc at 3.09 Å [distorted icosahedron]", "Al4": "5 Ni (2 at 2.40, 1 at 2.49 and 2 at 2.50 Å), 5 Al at 2.62 to 2.93 Å and 2 Sc at 3.00 Å", "Al5": "5 Ni (2 at 2.46, 1 at 2.53 and 2 at 2.63 Å), 8 Al at 2.68 to 3.13 Å and 1 Sc at 2.91 Å"}, "lowest_mixture_of_other_formulas": [{"formula": "Ni3Al4", "space_group": "Ia-3d", "share_of_atoms": 0.538, "formation_energy_eV_per_atom": -0.654, "structure_is_from": "the Materials Project"}, {"formula": "ScNiAl2", "space_group": "Cmcm", "share_of_atoms": 0.308, "formation_energy_eV_per_atom": -0.686, "structure_is_from": "the Materials Project"}, {"formula": "NiAl", "space_group": "Pm-3m", "share_of_atoms": 0.154, "formation_energy_eV_per_atom": -0.676, "structure_is_from": "the Materials Project"}], "energy_above_that_mixture_meV_per_atom": 60}, "structure": {"cell": {"a": 4.908, "b": 8.495, "c": 8.335}, "sites": [["Sc", "2a", 0, 0, 0], ["Ni", "2b", 0, 0.5, 0.2725], ["Ni", "8e", 0.2483, 0.2594, 0.7484], ["Al", "2a", 0, 0, 0.3465], ["Al", "2a", 0, 0, 0.667], ["Al", "2b", 0, 0.5, 0.7254], ["Al", "4d", 0, 0.2972, 0.4888], ["Al", "4d", 0, 0.3425, 0.0147]], "relaxed_in": "r²SCAN", "before_relaxation": {"source": "a calculated one from the Alexandria database", "space_group": "Imm2", "cell": {"a": 4.961, "b": 8.566, "c": 8.399}, "sites": [["Sc", "2a", 0, 0, 0], ["Ni", "2b", 0, 0.5, 0.2697], ["Ni", "8e", 0.2483, 0.26, 0.7473], ["Al", "2a", 0, 0, 0.3463], ["Al", "2a", 0, 0, 0.6669], ["Al", "2b", 0, 0.5, 0.7251], ["Al", "4d", 0, 0.2988, 0.4874], ["Al", "4d", 0, 0.3416, 0.0131]]}}, "notes_on_the_results": {"notes": ["The relaxed crystal is itself among the listed phases, one from Alexandria.", "No lower state came from starting with parallel spins."]}, "run_times": {"relaxation_and_ground_state": ["The learned potential PET-OMat, first guess at the structure, which DFT may not use (13 atoms): 10 s on 4 vCPUs (AMD EPYC).", "r²SCAN single point, 4 runs (13 atoms): from 12 s (180 k-points, light settings) to 26 s (180 k-points, spin-polarised, light settings) on 4 vCPUs (AMD EPYC), summing to 76 s.", "r²SCAN single point (13 atoms, 500 k-points): 11 s on 16 vCPUs (AMD EPYC).", "r²SCAN relaxation (13 atoms, 256 k-points, 5 steps): 10 s on 16 vCPUs (AMD EPYC).", "r²SCAN single point with band energies (13 atoms, 256 k-points, bands at 228 k-points): 18 s on 16 vCPUs (AMD EPYC).", "Together these used 16 vCPU-minutes."]}}